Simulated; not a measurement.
{"formula": "CeVI6", "space_group": "P-31m", "property": "magnetic ground state among collinear orders", "method": {"name": "r²SCAN+U+rVV10 (U = 1 eV on V)", "program": "dft", "known_error": "On oxides and halides with a U in our tests, it told rightly whether a magnet has a net moment or is an antiferromagnet in 158 of 184, missed measured ordered moments by 0.3 μB on average, and gave an order to 10 of 11 that really have none."}, "notes": ["The moments are spins alone, and a site's is that within a sphere whose radius is about 0.4 of its atom's shortest bond.", "The values with spin–orbit coupling rest on a further run, with no atom moved and the spins started along c. All the others leave it out.", "r²SCAN leaves the 4f electron of trivalent Ce at the Fermi level, which can make an insulator a metal. A partly filled 4f shell has several states in r²SCAN, and a calculation can end in one that is up to 0.1 eV per atom above the lowest.", "Beside the open 4f shell of trivalent Ce, Eu or Yb, the gap in r²SCAN+U+rVV10 usually opens at the 4f levels, and was 4 to 8 times too narrow in our tests on five oxides.", "The moment on Ce is the spin alone, without the orbital moment, which opposes the spin and is usually larger."], "caution": "Some of these results are doubtful; see the notes after them.", "values": {"magnetic_order": "ferromagnetic", "kind_of_order_is_decided_in_this_method": true, "net_moment_μB_per_formula_unit": 3.0, "magnetisation_T": 0.11, "site_moments_μB": {"Ce": 0.33, "V": 2.56, "I": -0.03}, "with_spin_orbit": {"sizes_of_spin_moments_μB": {"Ce": 0.29, "V": 2.58}, "net_spin_moment_μB_per_formula_unit": 3.01}, "without_it_on_the_same_k_points": {"sizes_of_spin_moments_μB": {"Ce": 0.33, "V": 2.56}, "net_spin_moment_μB_per_formula_unit": 3.0}, "list_of_orders": [{"order": "parallel spins", "energy_meV_per_magnetic_atom": 0}, {"order": "spins opposed in none of the V–V pairs at 7.09 Å and 2/3 at 7.25 Å", "energy_meV_per_magnetic_atom": 1.0}, {"order": "spins opposed in all of the V–V pairs at 7.09 Å and none at 7.25 Å (no moment on Ce)", "energy_meV_per_magnetic_atom": 27}, {"order": "spins opposed in all of the V–V pairs at 7.09 Å and 2/3 at 7.25 Å (no moment on Ce)", "energy_meV_per_magnetic_atom": 28}]}, "structure": {"cell": {"a": 7.248, "c": 7.088}, "sites": [["Ce", "1a", 0, 0, 0], ["V", "1b", 0, 0, 0.5], ["I", "6k", 0.3234, 0, 0.2691]], "relaxed_in": "r²SCAN+U+rVV10 (U = 1 eV on V)", "starting_structure": "a calculated one from the Alexandria database"}, "ground_state": {"method": "r²SCAN+U+rVV10", "program": "dft", "energy_above_hull_meV_per_atom": 53}, "notes_on_the_results": {"notes": ["By their coarse meshes of k-points, the list's energies can be several meV off.", "The crystal's relaxation began in space group C2/m with 8 atoms in the primitive cell, and ended within 0.03 Å of the higher symmetry of space group P-31m.", "This is the lowest state found from 11 collinear starts. The list's distances and energies, per V, are from rougher runs with fewer k-points, on the structure relaxed from parallel spins. With the two compared states relaxed and with the full k-points, the best other state lies 1.1 meV per V higher. The list leaves out the state without moments, which lies at +2055.", "The electrons with a U may settle in several states, and this is the lowest that a search found in this cell."]}}